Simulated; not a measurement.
{"formula": "Rb2NaTiBr6", "space_group": "C2/m", "property": "effective masses", "method": {"name": "r²SCAN+U+rVV10 without spin–orbit coupling or phonons, as the bare bands' conductivity masses, averaged over each edge's carriers at 300 K", "program": "The DFT code and BoltzTraP2 26.3.1"}, "notes": ["A carrier's mass is the harmonic mean over directions.", "The distance to the next band is the least at one k-point, among the states within 0.1 eV of the edge.", "A density-of-states mass is that of one band with both spins which would hold as many carriers.", "The moments are held in their order, which a real crystal may have lost at 300 K. Another order, even of nearly the same energy, can halve or double a heavy mass.", "These masses can depend strongly on the U, and with the same U two codes differed by a quarter in one of our tests. Real carriers in such a crystal may hop as small polarons, which are left out.", "Coordinates of k are in the reciprocal axes of the conventional cell.", "The remaining notes are on the crystal's structure and ground state.", "The crystal's structure is within 0.1 Å of space group I4/m.", "In our tests on five chlorides and bromides, the gap in r²SCAN with a U was up to 1.5 eV too narrow.", "r²SCAN+U+rVV10 can choose the wrong magnetic order, or give one to a crystal that really has none.", "A U can give moments to a compound with one d electron that really has none, as it does the metal SrVO₃, and VO₂, whose ions really pair.", "With a U, an order of the d orbitals can distort a crystal far more than it really does."], "caution": "Some of these results are doubtful; see the notes after them.", "values": {"electron_mass_mₑ": 4.2, "electron_masses_by_direction_mₑ": {"at 12° from c": 2.1, "at 12° from the normal to the bc plane": 6.9, "along b": 12}, "electron_density_of_states_mass_mₑ": 2.7, "effective_density_of_conduction_states_at_300_K_per_cm3": 1.1e+20, "conduction_bottom_at": "zone-boundary point k = (0, 1, 0)", "distance_to_the_next_conduction_band_of_its_spin_eV": 0.03, "distance_to_the_conduction_bottom_of_the_other_spin_eV": 0.7, "hole_mass_mₑ": 4.0, "hole_masses_by_direction_mₑ": {"along b": 2.9, "at 16° from a": 3.7, "at 16° from the normal to the ab plane": 8.3}, "hole_density_of_states_mass_mₑ": 2.4, "effective_density_of_valence_states_at_300_K_per_cm3": 9.1e+19, "valence_top_at": "zone-boundary point k = (0, 1, 0)", "distance_to_the_next_valence_band_of_its_spin_eV": 1.0, "distance_to_the_valence_top_of_the_other_spin_eV": 1.01}, "structure": {"cell": {"a": 10.593, "b": 11.094, "c": 7.469, "beta": 134.8}, "sites": [["Rb", "4g", 0, 0.2505, 0], ["Na", "2c", 0, 0, 0.5], ["Ti", "2d", 0, 0.5, 0.5], ["Br", "4h", 0, 0.263, 0.5], ["Br", "4i", 0.2106, 0, 0.3953], ["Br", "4i", 0.3131, 0, 0.0235]], "relaxed_in": "r²SCAN+U+rVV10 (U = 1.4 eV on Ti)", "starting_structure": "a calculated one from the Alexandria database"}, "ground_state": {"method": "r²SCAN+U+rVV10", "program": "dft", "energy_above_hull_meV_per_atom": 1, "magnetic_order": "ferromagnetic", "kind_of_order_is_decided_in_this_method": false}, "notes_on_the_results": {"notes": ["The remaining notes are on the crystal's structure and ground state.", "The crystal's relaxation moved far from the starting structure.", "The crystal's relaxation began in space group Fm-3m with 10 atoms in the primitive cell, and didn't keep that symmetry.", "The magnetic order is undecided, since the lowest states are too close to rank with confidence. The spins lie 7.5 Å or more apart and hardly couple, so they would be paramagnetic at all but the lowest temperatures.", "The gap depends on the order: in r²SCAN+U+rVV10 and on the same k-points, another state, with opposed spins and no net moment, has a gap that is 0.19 eV wider."], "on_the_method": {"known_error": "We have no test on magnets or on bands as narrow as its electrons' and holes', whose masses depend strongly on the functional and the U, and whose real carriers often hop as small polarons."}}, "run_times": {"this_property": ["r²SCAN+U+rVV10 single point with band energies, 5 runs (10 atoms, 144 k-points, spin-polarised): from 14 s (bands at 43 k-points) to 39 s (bands at 282 k-points) on 16 vCPUs, summing to 2.2 min.", "BoltzTraP2, band interpolation and Boltzmann transport (10 atoms, 3 bands, 403 irreducible k-points): 7 s on 4 vCPUs (AMD EPYC).", "Together these used 36 vCPU-minutes."]}}